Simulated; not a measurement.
{"formula": "Nb12PtSn3", "space_group": "Pmmm", "property": "optical response and colour of a metal", "method": {"name": "r²SCAN", "program": "dft", "known_error": "In our tests on 21 metals, its reflectance near 633 nm missed the measured one by 4 percentage points in the median, but by 19 to 28 in copper, TiN and AuAl₂, and in an earlier test by 38 in VN."}, "notes": ["The spectrum is that of independent particles, without local fields or spin–orbit coupling. The free electrons' damping isn't calculated, but taken as 0.1 eV. The transitions between bands are smeared by 0.1 eV, and their lifetimes, which would smooth peaks and dips, are left out.", "A reflectance is a flat surface's at normal incidence, and the colour is that of its mirror reflection in daylight. They and ε are means over polarisations. The film is free-standing and has that mean ε, and the sunlight is AM1.5G. The sphere is far smaller than the wavelength, and a value for a range is a mean over photon energy.", "The lowest plasmon is taken as the first energy at which ε₁ rises through zero with an ε₂ under 2, or under 5 if that zero is sharp. The strongest peak of energy loss can lie far higher. Over 8 eV ε₁ often grazes zero, so the plasmon can be many eV wide, and another zero could have counted. Its energy hasn't been tested against measurement."], "values": {"unscreened_plasma_energy_of_free_electrons_eV": 2.31, "least_unscreened_plasma_energy_over_polarisations_eV": 1.85, "polarisation_of_plasmon_and_onset": "along a", "lowest_plasmon_eV": 19.56, "interband_onset_eV": null, "reflectance_percent": {"450 nm": 57, "550 nm": 61, "633 nm": 64, "650 nm": 64}, "permittivity_at_633_nm": {"ε1": -5.1, "ε2": 31}, "interband_ε2": {"0.5 eV": 110, "0.75 eV": 74, "1 eV": 51, "1.25 eV": 42, "1.5 eV": 36, "2 eV": 30, "3 eV": 18, "5 eV": 10}, "plasmonic_quality_−ε1/ε2_at_633_nm": 0.16, "colour_CIELAB": {"L*": 82, "a*": 0, "b*": 4, "C*": 4}, "sunlight_absorbed_by_an_opaque_piece_percent": 36, "daylight_through_a_10_nm_film_percent": 16, "width_of_hyperbolic_range_eV": 0.0, "absorption_of_a_small_sphere_in_water_um2_per_um3": {"400 to 700 nm": 12, "700 to 1350 nm": 3.5}, "mean_interband_ε2_from_800_to_2500_nm": 58}, "structure": {"cell": {"a": 5.24, "b": 5.272, "c": 10.587}, "sites": [["Nb", "2m", 0, 0.2564, 0], ["Nb", "2n", 0, 0.2428, 0.5], ["Nb", "2s", 0.5, 0, 0.1168], ["Nb", "2s", 0.5, 0, 0.3703], ["Nb", "4x", 0.2519, 0.5, 0.2446], ["Pt", "1f", 0.5, 0.5, 0], ["Sn", "1h", 0.5, 0.5, 0.5], ["Sn", "2q", 0, 0, 0.2504]], "relaxed_in": "r²SCAN", "starting_structure": "a calculated one, made by putting other elements into a structure from the Materials Project or the Crystallography Open Database and relaxing it with the learned potential PET-OMat"}, "ground_state": {"method": "r²SCAN", "program": "dft", "energy_above_hull_meV_per_atom": 10, "magnetic_order": "none"}, "notes_on_the_results": {"notes": ["The free electrons' plasma energy is 2.31 eV (2.5 along a, 2.5 along b and 1.8 along c). The plasmon is given for light polarised along a, where the crystal conducts best. That polarisation's ε₁ first rises through zero at 1.52 eV, but with an ε₂ of 34 that is too damped to count as a plasmon. The lowest zero that is sharp, or has little loss, is the plasmon at 19.56 eV.", "For light polarised along a, the ε₂ of the transitions between bands is already over 1 at 0.3 eV, the lowest energy that is looked at, so no onset is given. A clear window, in which it stays under 1 just above the plasmon, is looked for only where the plasmon lies under 5 eV.", "The absorption of a small sphere of it in water has no strong, clear peak between 0.5 and 5 eV, but rises to 53 μm² per μm³ by 5 eV. The sphere's plasmon needs ε₁ near −3.5 and a small ε₂.", "From 1.16 eV to 1.51 eV, ε₁ is negative for one polarisation and positive for another, and that is the widest of several such stretches. But to count as hyperbolic it has to be larger in size than ε₂ in both, and no such range is 0.05 eV wide. Within that stretch it comes nearest at 1.42 eV, where ε is −3.7 + 37i along a, 1.6 + 40i along b and 3.3 + 35i along c."]}, "run_times": {"this_property": ["r²SCAN single point with independent-particle optics (16 atoms, 196 k-points, 98-point k-mesh for the optics, 261 bands, k·p interpolation between the k-points): 5.0 min on 4 vCPUs (AMD EPYC)."]}}